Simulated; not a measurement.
{"series": "Core levels of the products of the adsorption of oxidants on bare Ru(0001)", "what_changes": "the oxidant", "about": "These values are gathered from the members' own records, and the series may have further members that aren't given here. A pair of members is compared in the methods that have both. The methods disagree on it if two put it in opposite orders, each by more than any stated margin, and it's otherwise too close to tell if one is within that margin. Signs are counted likewise. A percentage is null where the mean size is within the margin. Agreement between methods doesn't show that they're right.", "quantities": [{"quantity": "O 1s binding energy from the Fermi level, in eV", "methods_and_checks": ["Plane-wave PAW DFT in VASP 6.6.1, as the difference of total energies with and without a core hole, corrected on a surface for the hole's periodic images. Each functional takes the same structure, which r²SCAN+rVV10 in our DFT code relaxed, mostly from a learned potential's proposal. Each element's binding energies are tied to one measured line, so the functionals' agreement on their size shows little, and it's their changes between members that test them. The runs have a frozen core, and on our test molecules r²SCAN's 2p shifts of Al, Si, P and S were on average 6 to 7% larger than all-electron PySCF's, by up to 0.6 eV, and some metals' were off by as large a share or more. A small shift whose initial- and final-state parts nearly cancel can be off by a larger one. A member with unlike atoms of an element gives the sort that its note names. Unless the quantity names an element, that atom can be of another element from one member to the next, as the one that binds comes first. Outside metals each face has its own zero, its vacuum level, so a change of binding energy between faces includes that of their potentials, and spectra wouldn't show it as it stands. Members can differ in their site and coverage, and their own records have the known errors."], "members": [{"member": "O2", "note": "1s of O, bonded to 3 Ru of the surface", "r²SCAN": 530.15, "RPBE": 530.27, "PBEsol": 530.49}, {"member": "O3", "note": "1s of O, bonded to 3 Ru of the surface; its own record has a doubt", "r²SCAN": 530.14, "RPBE": 530.27, "PBEsol": 530.49}, {"member": "N2O", "note": "1s of O, bonded to 3 Ru of the surface", "r²SCAN": 530.34, "RPBE": 530.45, "PBEsol": 530.66}], "agreement": {"margin": 0.1, "all methods": {"on_each_member's_sign": {"agree": 3, "disagree": 0}, "on_each_pair's_order": {"agree": 2, "disagree": 0, "too_close_to_tell": 1}}, "RPBE against r²SCAN": {"on_each_member's_sign": {"agree": 3, "disagree": 0}, "on_each_pair's_order": {"agree": 2, "disagree": 0, "too_close_to_tell": 1}, "mean_difference": 0.12, "mean_absolute_difference_as_percent_of_the_mean_size": 0.0, "mean_absolute_difference_in_changes_between_members_as_percent_of_their_mean_size": 10.0}, "PBEsol against r²SCAN": {"on_each_member's_sign": {"agree": 3, "disagree": 0}, "on_each_pair's_order": {"agree": 2, "disagree": 0, "too_close_to_tell": 1}, "mean_difference": 0.337, "mean_absolute_difference_as_percent_of_the_mean_size": 0.1, "mean_absolute_difference_in_changes_between_members_as_percent_of_their_mean_size": 15.0}}}, {"quantity": "shift from the substrate's own line, of a surface atom that the species has changed, in eV", "methods_and_checks": ["Plane-wave PAW DFT in VASP 6.6.1, as the difference of total energies with and without a core hole, corrected on a surface for the hole's periodic images. Each functional takes the same structure, which r²SCAN+rVV10 in our DFT code relaxed, mostly from a learned potential's proposal. Each element's binding energies are tied to one measured line, so the functionals' agreement on their size shows little, and it's their changes between members that test them. The runs have a frozen core, and on our test molecules r²SCAN's 2p shifts of Al, Si, P and S were on average 6 to 7% larger than all-electron PySCF's, by up to 0.6 eV, and some metals' were off by as large a share or more. A small shift whose initial- and final-state parts nearly cancel can be off by a larger one. A member with unlike atoms of an element gives the sort that its note names. Unless the quantity names an element, that atom can be of another element from one member to the next, as the one that binds comes first. Outside metals each face has its own zero, its vacuum level, so a change of binding energy between faces includes that of their potentials, and spectra wouldn't show it as it stands. Members can differ in their site and coverage, and their own records have the known errors."], "members": [{"member": "O2", "note": "3d5/2 of surface Ru bonded to 9 Ru, and to O of the species", "r²SCAN": -0.03, "RPBE": -0.04, "PBEsol": -0.03}, {"member": "O3", "note": "3d5/2 of surface Ru bonded to 9 Ru, and to O of the species; its own record has a doubt", "r²SCAN": -0.03, "RPBE": -0.04, "PBEsol": -0.03}, {"member": "N2O", "note": "3d5/2 of surface Ru bonded to 9 Ru, and to O of the species", "r²SCAN": -0.02, "RPBE": -0.03, "PBEsol": -0.02}], "agreement": {"margin": 0.1, "all methods": {"on_each_member's_sign": {"agree": 0, "disagree": 0, "too_close_to_tell": 3}, "on_each_pair's_order": {"agree": 0, "disagree": 0, "too_close_to_tell": 3}}, "RPBE against r²SCAN": {"on_each_member's_sign": {"agree": 0, "disagree": 0, "too_close_to_tell": 3}, "on_each_pair's_order": {"agree": 0, "disagree": 0, "too_close_to_tell": 3}, "mean_difference": -0.01, "mean_absolute_difference_as_percent_of_the_mean_size": null, "mean_absolute_difference_in_changes_between_members_as_percent_of_their_mean_size": null}, "PBEsol against r²SCAN": {"on_each_member's_sign": {"agree": 0, "disagree": 0, "too_close_to_tell": 3}, "on_each_pair's_order": {"agree": 0, "disagree": 0, "too_close_to_tell": 3}, "mean_difference": 0.0, "mean_absolute_difference_as_percent_of_the_mean_size": null, "mean_absolute_difference_in_changes_between_members_as_percent_of_their_mean_size": null}}}, {"quantity": "shift of the named atom's line from the free molecule's, in eV", "methods_and_checks": ["Plane-wave PAW DFT in VASP 6.6.1, as the difference of total energies with and without a core hole, corrected on a surface for the hole's periodic images. Each functional takes the same structure, which r²SCAN+rVV10 in our DFT code relaxed, mostly from a learned potential's proposal. Each element's binding energies are tied to one measured line, so the functionals' agreement on their size shows little, and it's their changes between members that test them. The runs have a frozen core, and on our test molecules r²SCAN's 2p shifts of Al, Si, P and S were on average 6 to 7% larger than all-electron PySCF's, by up to 0.6 eV, and some metals' were off by as large a share or more. A small shift whose initial- and final-state parts nearly cancel can be off by a larger one. A member with unlike atoms of an element gives the sort that its note names. Unless the quantity names an element, that atom can be of another element from one member to the next, as the one that binds comes first. Outside metals each face has its own zero, its vacuum level, so a change of binding energy between faces includes that of their potentials, and spectra wouldn't show it as it stands. Members can differ in their site and coverage, and their own records have the known errors."], "members": [{"member": "O3", "note": "1s of O, bonded to 3 Ru of the surface; counted from free O3's O bonded to O; its own record has a doubt", "r²SCAN": -6.56, "RPBE": -6.44, "PBEsol": -6.11}, {"member": "N2O", "note": "1s of O, bonded to 3 Ru of the surface; counted from free N2O's O bonded to N", "r²SCAN": -6.41, "RPBE": -6.33, "PBEsol": -5.99}], "agreement": {"margin": 0.1, "all methods": {"on_each_member's_sign": {"agree": 2, "disagree": 0}, "on_each_pair's_order": {"agree": 1, "disagree": 0}}, "RPBE against r²SCAN": {"on_each_member's_sign": {"agree": 2, "disagree": 0}, "on_each_pair's_order": {"agree": 1, "disagree": 0}, "mean_difference": 0.1, "mean_absolute_difference_as_percent_of_the_mean_size": 1.5, "mean_absolute_difference_in_changes_between_members_as_percent_of_their_mean_size": 26.7}, "PBEsol against r²SCAN": {"on_each_member's_sign": {"agree": 2, "disagree": 0}, "on_each_pair's_order": {"agree": 1, "disagree": 0}, "mean_difference": 0.435, "mean_absolute_difference_as_percent_of_the_mean_size": 6.7, "mean_absolute_difference_in_changes_between_members_as_percent_of_their_mean_size": 20.0}}}]}